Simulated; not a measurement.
{"formula": "Ca2YPt", "space_group": "P4mm", "property": "Bader charges", "method": {"name": "r²SCAN, with Bader's analysis of the density", "program": "our DFT code", "known_error": "In our tests on over 100 crystals, our DFT code's and VASP's mean charges of an element differed by 0.01 e in the median, and by about 0.3 e at most, in perchlorates, where our DFT code's match a calculation with all the electrons."}, "notes": ["Sites are numbered by element in the order of the structure's list, and are given only where an element's atoms differ by 0.05 e or more.", "A Bader charge is not an oxidation state: in a salt it's usually smaller, and in an alloy it also counts how the atoms share the space.", "Our own script averages the atoms' charges, and gives any maximum of the density on a bond between two like atoms of a non-metal or metalloid to those atoms.", "Electrons between the atoms, as in an electride, count as an atom's unless the density has a maximum there.", "The values leave out spin–orbit coupling."], "structure": {"cell": {"a": 3.583, "c": 9.491}, "sites": [["Ca", "1a", 0, 0, 0], ["Ca", "1b", 0.5, 0.5, 0.3381], ["Y", "1a", 0, 0, 0.6554], ["Pt", "1b", 0.5, 0.5, 0.8054]], "relaxed_in": "r²SCAN", "starting_structure": "a calculated one from the Alexandria database"}, "values": {"mean_charges_e": {"Ca": 1.06, "Y": 0.24, "Pt": -2.35}, "charges_of_unlike_sites_e": {"Ca1": 1.19, "Ca2": 0.93}, "mean_basin_volumes_Å3": {"Ca": 21.3, "Y": 40.0, "Pt": 39.2}}, "ground_state": {"method": "r²SCAN", "program": "our DFT code", "energy_above_hull_meV_per_atom": 97, "magnetic_order": "none"}, "run_times": {"this_property": ["Our DFT code, r²SCAN single point with Bader charges (4 atoms, 1,690 k-points): 37 s on 4 vCPUs (Intel Xeon)."]}}